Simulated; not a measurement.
{"formula": "LaBi2Sb", "space_group": "P4/mmm", "property": "Mössbauer parameters", "of": {"nucleus": "121Sb"}, "method": {"name": "r²SCAN+rVV10", "program": "dft", "known_error": "In our tests its isomer shifts missed 16 measured ones by 0.5 mm/s on average, and its quadrupole couplings missed 83 measured ones of various elements, three of them Sb's, by 10% in the median."}, "notes": ["The parameters are for atoms at rest. Velocities are for the γ ray of 37.13 keV. The coupling is eQVzz, for the ground level's tabulated quadrupole moment Q of −543 mb (Stone, IAEA, INDC(NDS)-0833, 2021).", "The isomer shift is against InSb, from the density at the nucleus by a straight line that is fitted to the measured shifts of 16 sites. In our tests that line put InSb itself at +0.47 mm/s, and not at zero. How well it ranks similar crystals hasn't been tested.", "Spin–orbit coupling is left out, which can move the gradients at and beside Bi and Sb. In our tests it moved some heavy elements' by next to nothing, and Bi's in Bi₂Se₃ by over half."], "values": {"sites": {"Sb": {"isomer_shift_mm_per_s": -2.01, "quadrupole_coupling_mm_per_s": -15.64, "Vzz_1e21_V_per_m2": 35.7, "asymmetry": 0, "Vzz_axis": "along c"}}}, "structure": {"cell": {"a": 4.8, "c": 5.196}, "sites": [["La", "1a", 0, 0, 0], ["Bi", "2e", 0, 0.5, 0.5], ["Sb", "1c", 0.5, 0.5, 0]], "relaxed_in": "r²SCAN+rVV10", "starting_structure": "a calculated one from the Alexandria database"}, "ground_state": {"method": "r²SCAN+rVV10", "program": "dft", "energy_above_hull_meV_per_atom": 105, "magnetic_order": "none"}, "notes_on_the_results": {"notes": ["By Löwdin's projections, Sb's valence shell holds 1.73 s and 3.37 p electrons, of which the p orbital along the axis of Vzz holds 0.93 electrons, and the two across it 1.22 each on average. These counts move charge from anions to cations, so they compare only between sites with like neighbours, and to about 0.03 electron. In our tests such counts followed large changes of a gradient, but not always those of about 10%. In a few test crystals an s electron was worth about −19 mm/s of shift, and a p electron +1."]}, "run_times": {"this_property": ["r²SCAN+rVV10 single point with electric field gradients, 2 runs (4 atoms): 11 s (3,168 k-points) and 16 s (8,664 k-points) on 16 vCPUs.", "r²SCAN+rVV10 single point (4 atoms, 1,764 k-points): 23 s on 4 vCPUs (AMD EPYC).", "Together these used 8.7 vCPU-minutes."]}}